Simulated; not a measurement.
{"formula": "PuVCl6", "space_group": "C2/m", "property": "band gap", "method": {"name": "HSE06, without phonons or spin–orbit coupling", "program": "dft", "known_error": "We have no test on such magnets, and in our tests on four magnetic dioxides of actinides HSE06 missed the measured gap by 0.3 eV on average."}, "notes": ["The least direct gap is taken within one spin.", "HSE06 can hold up moments and open a false gap in a compound that is really a metal, as many with one d electron or a mixed valence are.", "HSE06 with spin–orbit coupling isn't set up here for magnets.", "Spin–orbit coupling, which is left out, splits a partly filled f shell, and may change this gap markedly.", "Coordinates of k are in the reciprocal axes of the conventional cell.", "The remaining notes are on the crystal's structure and ground state.", "A partly filled 5f shell has several states in r²SCAN, and a calculation can end in one that is up to 0.1 eV per atom above the lowest, with another gap and another ranking of the magnetic orders.", "r²SCAN puts the filled 5f levels of plutonium too high and the empty ones too low, which can close a gap, and then makes its magnetic order unreliable.", "r²SCAN+U+rVV10 can choose the wrong magnetic order, or give one to a crystal that really has none."], "caution": "The crystal's structure or ground state is in some doubt; see the notes after the results.", "values": {"band_gap_eV": 1.73, "gap_type": "indirect", "valence_top_at": "Γ", "conduction_bottom_at": "zone-boundary point k = (0.5, 0.5, −0.5)", "least_direct_gap_eV": 1.84, "least_direct_gap_at": "zone-boundary point k = (0.5, 0.5, −0.5)", "band_gap_with_spin_orbit_eV": null, "sizes_of_the_largest_moments_within_atomic_spheres_μB": {"Pu": 4.67, "V": 1.79}}, "structure": {"cell": {"a": 6.339, "b": 10.762, "c": 6.327, "beta": 106.59}, "sites": [["Pu", "2a", 0, 0, 0], ["V", "2d", 0, 0.5, 0.5], ["Cl", "4i", 0.2553, 0, 0.7311], ["Cl", "8j", 0.2228, 0.3419, 0.7306]], "relaxed_in": "r²SCAN+U+rVV10 (U = 1 eV on V)", "starting_structure": "a calculated one from the Alexandria database"}, "ground_state": {"method": "r²SCAN+U+rVV10", "program": "dft", "energy_above_hull_meV_per_atom": 82, "band_gap_eV": 0.0, "band_gap_with_spin_orbit_eV": 0.0, "magnetic_order": "ferromagnetic", "kind_of_order_is_decided_in_this_method": false}, "notes_on_the_results": {"notes": ["Both edges belong to the majority spin.", "The structure was relaxed as a metal's, since r²SCAN+U+rVV10 leaves it no gap.", "The remaining notes are on the crystal's structure and ground state.", "The ground state's moments on plutonium are the spins alone, without the orbital moments that spin–orbit coupling brings. The real moments on plutonium, and their order, may be quite different, or they may vanish.", "The magnetic order is undecided, since the lowest states are too close to rank with confidence.", "The crystal comes out as a metal with its U, which suits insulators: a U favours moments, and an order of charges or orbitals that would open a gap can be missed."]}, "run_times": {"this_property": ["HSE06 single point with band energies, 3 runs (8 atoms, 84 k-points, spin-polarised): from 7.1 min (bands at 7 k-points) to 9.1 min (bands at 11 k-points) on 16 vCPUs (Intel Xeon), summing to 25 min.", "PBEsol+U single point, 2 runs (8 atoms, 18 k-points, spin-polarised): 9 to 87 s each on 4 vCPUs (Intel Xeon).", "PBEsol+U search for the lowest filling of the orbitals (8 atoms, 18 k-points, spin-polarised, light settings): 55 s on 4 vCPUs (Intel Xeon).", "Together these used 6.9 vCPU-hours."]}}